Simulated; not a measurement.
{"formula": "Zr3Ni4Si2", "space_group": "P-62m", "property": "Bader charges", "method": {"name": "r²SCAN, with Bader's analysis of the density", "program": "our DFT code", "known_error": "In our tests on over 100 crystals, our DFT code's and VASP's mean charges of an element differed by 0.01 e in the median, and by about 0.3 e at most, in perchlorates, where our DFT code's match a calculation with all the electrons."}, "notes": ["Sites are numbered by element in the order of the structure's list, and are given only where an element's atoms differ by 0.05 e or more.", "A Bader charge is not an oxidation state: in a salt it's usually smaller, and in an alloy it also counts how the atoms share the space.", "Our own script averages the atoms' charges, and gives any maximum of the density on a bond between two like atoms of a non-metal or metalloid to those atoms.", "Electrons between the atoms, as in an electride, count as an atom's unless the density has a maximum there."], "values": {"mean_charges_e": {"Zr": 1.58, "Ni": -0.61, "Si": -1.14}, "charges_of_unlike_sites_e": {"Ni1": -0.68, "Ni2": -0.59}, "mean_basin_volumes_Å3": {"Zr": 13.4, "Ni": 14.0, "Si": 18.2}}, "structure": {"cell": {"a": 6.321, "c": 3.83}, "sites": [["Zr", "3f", 0.3928, 0, 0], ["Ni", "1a", 0, 0, 0], ["Ni", "3g", 0.7558, 0, 0.5], ["Si", "2d", "1/3", "2/3", 0.5]], "relaxed_in": "r²SCAN", "starting_structure": "a calculated one from the Alexandria database"}, "ground_state": {"method": "r²SCAN", "program": "our DFT code", "energy_above_hull_meV_per_atom": 72, "magnetic_order": "none"}, "run_times": {"this_property": ["Our DFT code, r²SCAN single point with Bader charges (9 atoms, 832 k-points): 29 s on 4 vCPUs (AMD EPYC)."]}}